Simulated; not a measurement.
{"formula": "Sb3AsTe3", "space_group": "R-3m", "property": "Bader charges", "method": {"name": "r²SCAN+rVV10, with Bader's analysis of the density", "program": "our DFT code", "known_error": "In our tests on over 100 crystals, our DFT code's and VASP's mean charges of an element differed by 0.01 e in the median, and by about 0.3 e at most, in perchlorates, where our DFT code's match a calculation with all the electrons."}, "notes": ["Sites are numbered by element in the order of the structure's list, and are given only where an element's atoms differ by 0.05 e or more.", "A Bader charge is not an oxidation state: in a salt it's usually smaller, and in an alloy it also counts how the atoms share the space.", "Our own script averages the atoms' charges, and gives any maximum of the density on a bond between two like atoms of a non-metal or metalloid to those atoms.", "Electrons between the atoms, as in an electride, count as an atom's unless the density has a maximum there.", "The values leave out spin–orbit coupling."], "caution": "The crystal's structure or ground state is in some doubt; see the notes after the results.", "values": {"mean_charges_e": {"Sb": 0.5, "As": -0.31, "Te": -0.39}, "charges_of_unlike_sites_e": {"Sb1": 0.34, "Sb2": 0.56, "Sb3": 0.59, "Te1": -0.49, "Te2": -0.34, "Te3": -0.35}, "mean_basin_volumes_Å3": {"Sb": 26.9, "As": 25.8, "Te": 35.8}}, "structure": {"cell": {"a": 4.214, "c": 83.481}, "sites": [["Sb", "6c", 0, 0, 0.0281], ["Sb", "6c", 0, 0, 0.2536], ["Sb", "6c", 0, 0, 0.4612], ["As", "6c", 0, 0, 0.3211], ["Te", "6c", 0, 0, 0.1038], ["Te", "6c", 0, 0, 0.1848], ["Te", "6c", 0, 0, 0.3923]], "relaxed_in": "r²SCAN+rVV10", "starting_structure": "a calculated one, made by putting other elements into a structure from the Materials Project or the Crystallography Open Database and relaxing it with the learned potential PET-OMat"}, "ground_state": {"method": "r²SCAN+rVV10", "program": "our DFT code", "energy_above_hull_meV_per_atom": 22, "magnetic_order": "none"}, "notes_on_the_results": {"notes": ["The remaining notes are on the crystal's structure and ground state.", "The ground state's bands, in r²SCAN+rVV10, touch or overlap only slightly, and that functional can close a real gap."]}, "run_times": {"this_property": ["Our DFT code, r²SCAN+rVV10 single point with Bader charges (14 atoms, 289 k-points): 26 s on 16 vCPUs (AMD EPYC)."]}}